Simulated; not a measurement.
{"formula": "Pd9Au2In", "space_group": "P4/mmm", "property": "electric field gradients and quadrupole couplings", "method": {"name": "r²SCAN", "program": "our DFT code", "known_error": "These runs use's own PAW data, which differ from the ground state's."}, "notes": ["The gradients are for atoms at rest. Vzz is the tensor's principal value of largest size. A coupling is the size of eQVzz/h, for the isotope's tabulated quadrupole moment Q (Stone, IAEA, INDC(NDS)-0833, 2021). A site's number counts its element's sites in the structure's order.", "Spin–orbit coupling is left out, which can move the gradients at and beside Au and In. In our tests it moved some heavy elements' by next to nothing, and Bi's in Bi₂Se₃ by over half."], "caution": "Some of these results are doubtful; see the notes after them.", "values": {"sites": {"Pd1": {"Vzz_1e21_V_per_m2": -4.08, "asymmetry": 0.0, "isotope": "105Pd", "quadrupole_coupling_size_MHz": 65.1, "highest_NQR_line_MHz": 19.5}, "Pd2": {"Vzz_1e21_V_per_m2": 2.74, "asymmetry": 0.07, "isotope": "105Pd", "quadrupole_coupling_size_MHz": 43.7, "highest_NQR_line_MHz": 13.1}, "Pd3": {"Vzz_1e21_V_per_m2": 3.32, "asymmetry": 0.0, "isotope": "105Pd", "quadrupole_coupling_size_MHz": 53.0, "highest_NQR_line_MHz": 15.9}, "Pd4": {"Vzz_1e21_V_per_m2": 1.34, "asymmetry": 0.59, "isotope": "105Pd", "quadrupole_coupling_size_MHz": 21.3, "highest_NQR_line_MHz": 6.05}, "Au": {"Vzz_1e21_V_per_m2": 0.01}, "In": {"Vzz_1e21_V_per_m2": -1.56, "asymmetry": 0.0, "isotope": "115In", "quadrupole_coupling_size_MHz": 29.2, "highest_NQR_line_MHz": 4.87}}}, "structure": {"cell": {"a": 3.983, "c": 11.847}, "sites": [["Pd", "1a", 0, 0, 0], ["Pd", "2e", 0, 0.5, 0.5], ["Pd", "2g", 0, 0, 0.3338], ["Pd", "4i", 0, 0.5, 0.1668], ["Au", "2h", 0.5, 0.5, 0.334], ["In", "1c", 0.5, 0.5, 0]], "relaxed_in": "r²SCAN", "starting_structure": "a calculated one from the Alexandria database"}, "ground_state": {"method": "r²SCAN", "program": "our DFT code", "energy_above_hull_meV_per_atom": 10, "magnetic_order": "none"}, "notes_on_the_results": {"notes": ["At Au, a coarser mesh of k-points changes the gradient by 224%.", "By Löwdin's projections in our DFT code, Au's d orbitals hold 9.71 electrons, and dxy + dx²−y² − (dxz + dyz)/2 − dz² is 0.00, with z along the axis of Vzz. These counts move charge from anions to cations, so they compare only between sites with like neighbours, and to about 0.03 electron. A positive imbalance makes Vzz more positive, but uneven p orbitals, which aren't counted, often outweigh it.", "The gradient at Pd1, Pd2, Pd3 and Pd4 is what is left of large parts that cancel. In our repeats of gradients over 0.3 × 10²¹ V/m² that passed our other checks, our DFT code's and VASP's sizes differed by over a quarter at 3 of 36 sites of Pd.", "The gradient at Au is less sure than the known error says. Those of linear gold(I) were 11 to 38% too small, and those of square-planar gold(III) up to 1.9 mm/s off, most of all where the measured one is near zero.", "At Pd1, Pd2, Pd3, Pd4 and In, a coarser mesh of k-points may change the gradient by up to a quarter, or by 0.04 × 10²¹ V/m² where it is small.", "At Au the asymmetry comes out as 0.00, with Vzz along c, and 197Au's coupling and highest NQR line as 0.099 and 0.05 MHz. Only Vzz is given as a value, and it shows only that the gradient is near zero, since in a metal so small a one may be mostly the k-mesh's noise."]}, "run_times": {"this_property": ["Our DFT code, r²SCAN single point with electric field gradients (12 atoms, 1,014 k-points): 83 s on 4 vCPUs (Intel Xeon).", "Our DFT code, r²SCAN single point with electric field gradients on a coarser k-mesh as a check (12 atoms, 486 k-points): 27 s on 4 vCPUs (Intel Xeon).", "Our DFT code, r²SCAN single point (12 atoms, 486 k-points): 42 s on 4 vCPUs (AMD EPYC).", "Together these used 10 vCPU-minutes."]}}